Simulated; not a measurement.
{"reaction": "Pt(dmap)2 → Pt(dmap) + dmap", "what": "Loss of dmap from bis(1-dimethylamino-2-propoxo)platinum as a radical, in the gas", "ligands": {"dmap": "1-dimethylamino-2-propoxo"}, "about": "Each species is calculated as one uncharged molecule in vacuum, in its lowest form found, whatever its form in a real solid, liquid or vapour. Molecules are chosen to fill series, and some have never been made.", "series": ["Loss of dmap from M(dmap)2 as a radical, in the gas", "Loss of X from PtX2 as a radical, in the gas"], "method": {"program": "The DFT code, in Gaussian basis sets, with all electrons and scalar relativity (X2C).", "structures": "Shapes, conformers and spins were searched with the learned potential OrbMol-v2. The lowest few of each spin were then relaxed in PBE0-D3(BJ), which also gave the harmonic vibrations. That used x2c-TZVPPall on C and H, and the energies' basis on other atoms.", "energies": "Single points on those structures, each with a search for lower electronic states, in x2c-TZVPPall (quadruple zeta from K on) with added diffuse functions, and with no counterpoise correction. Open shells are unrestricted, and so is a singlet where that lowers it. Each species has the spin that is lowest in ωB97M-V, which is the main method. ωB97M(2) is a double hybrid. Its second-order term can fail badly for a partly filled d shell, above all in the first row.", "CCSD(T)": "On restricted Hartree–Fock orbitals, in x2c-TZVPPall, plus MP2's change on going to x2c-QZVPPall with added diffuse functions. Hf to Hg instead have cc-pwCVTZ-PP and cc-pwCVQZ-PP, with core potentials. The valence is correlated, with any shells just under it, and the rest is frozen. It isn't extrapolated to a complete basis.", "thermal_terms": "An ideal gas at 1 bar, of rigid rotors with PBE0-D3(BJ)'s unscaled harmonic vibrations. The entropy of modes under about 100 cm⁻¹ is damped by Grimme's formula. Only one conformer counts, so entropies and free energies of floppy molecules are rough. All the methods share these terms, and the spin–orbit shift.", "charges_and_bond_orders": "Intrinsic charges and spin populations come from the DFT code's own form of intrinsic atomic orbitals, and bond orders are Wiberg–Mayer indices in similar orbitals.", "spin_orbit_coupling": "Its shift is that of self-consistent two-component PBE0, in a triple-zeta basis with spin–orbit core potentials on heavy atoms. A light degenerate radical has its first-order lowering instead, and a free F, Cl or Br atom has its hydride's shift plus that lowering (an atom's from the DFT code's built-in PBE atom)."}, "check_against_measurements": "This reaction counts as unchecked, as the check had too few cases like it. On 30 measured transition metals' bond enthalpies (nearly all to F, Cl or methyl, and none of them to Zr or Hf), ωB97M-V is off by a mean of 18 kJ/mol (4.8%), and passes the marks that were set beforehand.", "check_of_the_search": "Of 139 random reactions that were searched again, with 2.5 times the effort and other random starts, 0 of 263 species and 2 of 32 saddles came out over 4 kJ/mol lower. The largest fall in a barrier was 41 kJ/mol (13%). The reaction enthalpies moved by a mean of 0.1 kJ/mol (0.04%). That leaves out 1 whose repeat hadn't ended.", "doubts": ["Some of these results are doubtful; see the notes after them."], "products_less_reactants": {"enthalpy_at_298_K_kJ_per_mol": {"ωB97M-V": 516.4, "PBE0-D3(BJ)": 494.3, "r²SCAN-D4": 487.6, "ωB97M(2)": 552.0, "CCSD(T)": 551.7}, "agreement": "The 5 values agree on its sign. They span 64 kJ/mol, or 12% of ωB97M-V's.", "its_parts_kJ_per_mol": {"ωB97M-V electronic energy": 534.4, "spin–orbit shift": -3.3, "PBE0-D3(BJ) zero-point energy": -18.9, "heating to 298 K": 4.2}, "PBE0-D3(BJ)_entropy_at_298_K_J_per_mol_K": 257, "ωB97M-V_Gibbs_energy_at_1_bar_kJ_per_mol": {"298 K": 440, "500 K": 387, "700 K": 334}, "D3(BJ)_dispersion's_part_of_PBE0's_value_kJ_per_mol": 27.0}, "the_broken_bond_in_PBE0-D3(BJ)": {"ligand": "dmap", "binds": "by 2 of its 2 possible donor atoms", "distances_Å": {"Pt–O": 2.001, "Pt–N": 2.047}, "sum_of_those_bonds'_orders": 0.91, "ligand's_intrinsic_charge_e": -0.34, "ligand's_Bader_charge_e": -0.39, "electronic_energy_to_part_the_unrelaxed_fragments_kJ_per_mol": 563, "their_relaxation_afterwards_kJ_per_mol": {"the rest": -12, "the ligand": -39}}, "ceilings_on_the_rate": {"method": "A rough ceiling, as no path was searched: the equilibrium constant, times the rate at which the two products would rejoin if every collision of hard spheres 5 Å across did so, and at most kT/h. A barrier to rejoining, a change of spin or the need to line up makes the real rate lower, perhaps by powers of ten. It's the forward rate alone, in the high-pressure limit, so a small molecule at a reactor's pressure can be far slower, and a surface far faster. The rates aren't checked against measurements, and an error of 10 kJ/mol changes one 8-fold at 300 °C. The methods share their entropies, whose error can be tenfold too, and isn't in the spread.", "200 °C": {"log10_of_the_rate_per_s": {"ωB97M-V": -33.8, "PBE0-D3(BJ)": -31.4, "r²SCAN-D4": -30.6, "ωB97M(2)": -37.8, "CCSD(T)": -37.7}, "spread_across_methods_in_powers_of_ten": 7.1, "in_ωB97M-V": {"set_by": "the products' parting", "ΔH_kJ_per_mol": 516, "log10_of_the_prefactor_of_exp(−ΔH/RT)_per_s": 23.1}}, "300 °C": {"log10_of_the_rate_per_s": {"ωB97M-V": -23.9, "PBE0-D3(BJ)": -21.9, "r²SCAN-D4": -21.3, "ωB97M(2)": -27.1, "CCSD(T)": -27.1}, "spread_across_methods_in_powers_of_ten": 5.9, "in_ωB97M-V": {"set_by": "the products' parting", "ΔH_kJ_per_mol": 515, "log10_of_the_prefactor_of_exp(−ΔH/RT)_per_s": 23.0}}, "400 °C": {"log10_of_the_rate_per_s": {"ωB97M-V": -16.9, "PBE0-D3(BJ)": -15.2, "r²SCAN-D4": -14.7, "ωB97M(2)": -19.7, "CCSD(T)": -19.7}, "spread_across_methods_in_powers_of_ten": 5.0, "in_ωB97M-V": {"set_by": "the products' parting", "ΔH_kJ_per_mol": 514, "log10_of_the_prefactor_of_exp(−ΔH/RT)_per_s": 23.0}}}, "species": [{"species": "Pt(dmap)2", "name": "bis(1-dimethylamino-2-propoxo)platinum", "formula": "C10H24N2O2Pt", "spin": "singlet", "spins_tried": ["singlet", "triplet"], "starts_relaxed": {"by the learned potential": 38, "by DFT, until clearly higher": 2}, "in_PBE0-D3(BJ)": {"bonds_to_the_centre": [{"ligand": "dmap", "count": 2, "binds": "by 2 of its 2 possible donor atoms", "distances_Å": {"Pt–O": 2.001, "Pt–N": 2.047}, "sum_of_those_bonds'_orders": 0.91, "ligand's_intrinsic_charge_e": -0.34}], "angles_degrees": {"N–Pt–N": [179], "N–Pt–O": [85, 95], "O–Pt–O": [179]}, "centre's_charge_e": {"intrinsic": 0.67, "Bader": 0.77}, "dipole_moment_D": 0.53, "highest_filled_level_eV": -4.74, "orbital_gap_eV": 4.51, "zero_point_energy_kJ_per_mol": 912.3, "entropy_at_298_K_J_per_mol_K": 550, "strongest_harmonic_infrared_bands_[cm⁻¹,km/mol]": [[655, 127], [969, 116], [1178, 153], [2886, 178], [3028, 239]], "atoms_Å": "Pt 0.000 0.000 0.000; O -1.475 -1.321 -0.287; C -2.619 -0.909 0.381; C -3.583 -2.069 0.545; C -2.218 -0.343 1.735; N -1.154 0.678 1.548; C -0.358 0.842 2.771; C -1.735 1.980 1.186; H -3.144 -0.112 -0.181; H -3.825 -2.478 -0.436; H -3.118 -2.862 1.135; H -4.512 -1.762 1.031; H -3.055 0.095 2.293; H -1.784 -1.154 2.324; H 0.063 -0.121 3.053; H 0.456 1.534 2.563; H -0.986 1.223 3.584; H -2.345 1.873 0.293; H -0.923 2.676 0.983; H -2.354 2.356 2.010; O 1.493 1.296 0.311; C 2.295 1.376 -0.818; C 3.637 1.991 -0.470; C 2.472 -0.022 -1.391; N 1.139 -0.656 -1.570; C 1.246 -2.120 -1.572; C 0.518 -0.226 -2.831; H 1.826 2.010 -1.597; H 4.155 1.369 0.265; H 4.275 2.104 -1.350; H 3.481 2.975 -0.028; H 3.017 -0.039 -2.343; H 3.017 -0.621 -0.659; H 1.843 -2.455 -2.428; H 0.243 -2.539 -1.620; H 1.718 -2.444 -0.647; H 0.449 0.859 -2.856; H -0.484 -0.649 -2.885; H 1.118 -0.574 -3.681"}}, {"species": "Pt(dmap)", "name": "(1-dimethylamino-2-propoxo)platinum", "formula": "C5H12NOPt", "spin": "doublet", "⟨S²⟩_in_ωB97M-V": 0.759, "spins_tried": ["doublet", "quartet"], "starts_relaxed": {"by the learned potential": 30, "by DFT, until clearly higher": 2}, "in_PBE0-D3(BJ)": {"bonds_to_the_centre": [{"ligand": "dmap", "count": 1, "binds": "by 2 of its 2 possible donor atoms", "distances_Å": {"Pt–O": 1.969, "Pt–N": 2.202}, "sum_of_those_bonds'_orders": 1.13, "ligand's_intrinsic_charge_e": -0.28}], "angles_degrees": {"N–Pt–O": [86]}, "centre's_charge_e": {"intrinsic": 0.29, "Bader": 0.29}, "centre's_intrinsic_spin_population": 0.73, "dipole_moment_D": 4.83, "highest_filled_level_eV": -5.0, "orbital_gap_eV": 2.94, "zero_point_energy_kJ_per_mol": 451.8, "entropy_at_298_K_J_per_mol_K": 423, "strongest_harmonic_infrared_bands_[cm⁻¹,km/mol]": [[619, 44], [1170, 65], [2922, 67], [3000, 91], [3010, 88]], "atoms_Å": "Pt 0.000 0.000 0.000; O -1.663 0.433 0.961; C -2.477 1.222 0.154; C -3.499 1.926 1.026; C -1.642 2.247 -0.608; N -0.578 1.599 -1.400; C -1.115 1.031 -2.636; C 0.485 2.548 -1.709; H -3.022 0.601 -0.580; H -2.997 2.581 1.741; H -4.193 2.519 0.425; H -4.070 1.187 1.587; H -1.154 2.892 0.125; H -2.266 2.866 -1.267; H -1.540 1.822 -3.268; H -1.888 0.303 -2.403; H -0.318 0.529 -3.180; H 0.913 2.925 -0.782; H 1.266 2.046 -2.281; H 0.100 3.390 -2.300"}}, {"species": "dmap", "name": "1-dimethylamino-2-propoxyl radical", "formula": "C5H12NO", "smiles": "C[C@H]([O])CN(C)C", "spin": "doublet", "⟨S²⟩_in_ωB97M-V": 0.758}], "notes_on_the_results": {"doubts": ["ωB97M-V's reaction energy is 35 kJ/mol below CCSD(T)'s 570 (both electronic), so the main value is unsure.", "The reaction energy by ωB97M(2) lies 36 kJ/mol outside the range of ωB97M-V, PBE0-D3(BJ) and r²SCAN-D4. Either side may be wrong, as where one determinant describes a species badly."]}, "run_times": ["search over shapes, conformers and spins, with the learned potential OrbMol-v2, 3 runs (19 to 39 atoms): 47 to 439 s each on 4 vCPUs (AMD EPYC, Intel Xeon).", "PBE0-D3(BJ) relaxations and vibrations, in the DFT code (39 atoms): 1,016 s on 16 vCPUs (AMD EPYC).", "single points in four functionals, with PBE0's charges and bond orders, in the DFT code (39 atoms): 467 s on 16 vCPUs (AMD EPYC).", "PBE0-D3(BJ) relaxations and vibrations, in the DFT code, 2 runs (19 to 20 atoms): 68 to 748 s each on 8 vCPUs (AMD EPYC).", "single points in four functionals, with PBE0's charges and bond orders, in the DFT code, 2 runs (19 to 20 atoms): 81 to 761 s each on 8 vCPUs (AMD EPYC).", "PBE0 single points without and with spin–orbit coupling, in the DFT code (39 atoms): 49 s on 16 vCPUs (AMD EPYC).", "CCSD(T) in a triple-zeta basis, and MP2 in a quadruple-zeta one, in the DFT code, 2 runs (20 to 39 atoms): 103 to 190 s each on one H200.", "PBE0 single points without and with spin–orbit coupling, in the DFT code (20 atoms): 149 s on 8 vCPUs (AMD EPYC).", "PBE0 single points without and with spin–orbit coupling, in the DFT code (19 atoms): 89 s on 4 vCPUs (AMD EPYC).", "CCSD(T) in a triple-zeta basis, and MP2 in a quadruple-zeta one, in the DFT code, in which at least one calculation stopped for want of memory (19 atoms): 91 s on 16 vCPUs (AMD EPYC).", "CCSD(T) in a triple-zeta basis, and MP2 in a quadruple-zeta one, in the DFT code (19 atoms): 592 s on 32 vCPUs (AMD EPYC).", "PBE0-D3(BJ) single points of the two unrelaxed fragments, in the DFT code (20 atoms): 32 s on 16 vCPUs (AMD EPYC)."]}